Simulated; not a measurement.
{"formula": "Sr2(AsO4)Br", "space_group": "Pbcm", "property": "electric field gradients and quadrupole couplings", "method": {"name": "r²SCAN", "program": "dft", "known_error": "In our tests on 74 crystals, 83 quadrupole couplings of various elements lay typically 10% from the measured ones, and within 25% four times in five, though small ones can be far off."}, "notes": ["The gradients are for atoms at rest. Vzz is the tensor's principal value of largest size. A coupling is the size of eQVzz/h, for the isotope's tabulated quadrupole moment Q (Stone, IAEA, INDC(NDS)-0833, 2021). A site's number counts its element's sites in the structure's order.", "The remaining notes are on the crystal's structure and ground state.", "The gap in r²SCAN is typically 20 to 30% too narrow, by our tests."], "structure": {"cell": {"a": 6.531, "b": 7.513, "c": 11.588}, "sites": [["Sr", "4c", 0.12, 0.25, 0], ["Sr", "4d", 0.3829, 0.53, 0.25], ["As", "4c", 0.6211, 0.25, 0], ["O", "8e", 0.2245, 0.5756, 0.0298], ["O", "8e", 0.4641, 0.2313, 0.6167], ["Br", "4d", 0.0598, 0.8726, 0.25]], "relaxed_in": "r²SCAN", "starting_structure": "a guess, made by putting other elements into another crystal's structure, and relaxing or resizing it with learned potentials"}, "values": {"sites": {"Sr1": {"Vzz_1e21_V_per_m2": 9.28, "asymmetry": 0.41, "isotope": "87Sr", "quadrupole_coupling_size_MHz": 68.5, "highest_NQR_line_MHz": 11.3}, "Sr2": {"Vzz_1e21_V_per_m2": 8.18, "asymmetry": 0.08, "isotope": "87Sr", "quadrupole_coupling_size_MHz": 60.3, "highest_NQR_line_MHz": 10.0}, "As": {"Vzz_1e21_V_per_m2": 3.74, "asymmetry": 0.18, "isotope": "75As", "quadrupole_coupling_size_MHz": 28.1, "highest_NQR_line_MHz": 14.1}, "O1": {"Vzz_1e21_V_per_m2": 12.5, "asymmetry": 0.07, "isotope": "17O", "quadrupole_coupling_size_MHz": 7.76, "highest_NQR_line_MHz": 2.33}, "O2": {"Vzz_1e21_V_per_m2": 12.3, "asymmetry": 0.12, "isotope": "17O", "quadrupole_coupling_size_MHz": 7.63, "highest_NQR_line_MHz": 2.28}, "Br": {"Vzz_1e21_V_per_m2": 4.5, "asymmetry": 0.63, "Vzz_axis": "along a", "isotope": "79Br", "quadrupole_coupling_size_MHz": 33.6, "highest_NQR_line_MHz": 17.9}}}, "ground_state": {"method": "r²SCAN", "program": "dft", "energy_above_hull_meV_per_atom": 0, "magnetic_order": "none"}, "notes_on_the_results": {"notes": ["By Löwdin's projections, Br's p orbital along the axis of Vzz holds 1.79 electrons, and the two across it 1.82 each on average. These counts move charge from anions to cations, so they compare only between sites with like neighbours, and to about 0.03 electron. In our tests an imbalance of under 0.2 electron followed the gradient poorly."]}, "run_times": {"this_property": ["r²SCAN single point with electric field gradients (32 atoms, 90 k-points): 22 s on 16 vCPUs (Intel Xeon).", "r²SCAN single point (32 atoms, 90 k-points): 62 s on 16 vCPUs (Intel Xeon).", "Together these used 22 vCPU-minutes."]}}